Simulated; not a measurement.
{"formula": "CoAuAl2", "space_group": "P4/mmm", "property": "optical response and colour of a metal", "method": {"name": "r²SCAN", "program": "dft", "known_error": "In our tests on 21 metals, its reflectance near 633 nm missed the measured one by 4 percentage points in the median, but by 19 to 28 in copper, TiN and AuAl₂, and in an earlier test by 38 in VN."}, "notes": ["The spectrum is that of independent particles, without local fields or spin–orbit coupling. The free electrons' damping isn't calculated, but taken as 0.1 eV. The transitions between bands are smeared by 0.1 eV, and their lifetimes, which would smooth peaks and dips, are left out.", "A reflectance is a flat surface's at normal incidence, and the colour is that of its mirror reflection in daylight. They and ε are means over polarisations. The film is free-standing and has that mean ε, and the sunlight is AM1.5G. The sphere is far smaller than the wavelength, and a value for a range is a mean over photon energy. The dip is the lowest clear local minimum from 390 to 750 nm, and its place is only rough.", "r²SCAN puts the filled d bands of Au too high, so any transitions from them begin too low, in a true metal by some tenths of an eV. These are the figures of the magnetic order that is given, and can change much with that order. The plasma energy and colour can be far off if the moments are false.", "The lowest plasmon is taken as the first energy at which ε₁ rises through zero with an ε₂ under 2, or under 5 if that zero is sharp. The strongest peak of energy loss can lie far higher. Over 8 eV ε₁ often grazes zero, so the plasmon can be many eV wide, and another zero could have counted. Its energy hasn't been tested against measurement.", "The remaining notes are on the crystal's structure and ground state.", "r²SCAN puts the magnetic metals Cr, Fe and Co too low in energy beside many of their compounds, so one that has been made can seem unstable, most of all where that element is among its competing phases.", "r²SCAN can give a metal moments that are too large, or that the real one lacks, and can choose the wrong order."], "values": {"unscreened_plasma_energy_of_free_electrons_eV": 5.78, "least_unscreened_plasma_energy_over_polarisations_eV": 3.64, "polarisation_of_plasmon_and_onset": "across c", "lowest_plasmon_eV": 18.61, "interband_onset_eV": null, "reflectance_percent": {"450 nm": 53, "550 nm": 50, "633 nm": 55, "650 nm": 55}, "permittivity_at_633_nm": {"ε1": -1.2, "ε2": 20}, "dip_in_reflectance": {"wavelength_nm": 520, "reflectance_percent": 50}, "interband_ε2": {"0.5 eV": 21, "0.75 eV": 17, "1 eV": 16, "1.25 eV": 21, "1.5 eV": 23, "2 eV": 19, "3 eV": 15, "5 eV": 8.2}, "plasmonic_quality_−ε1/ε2_at_633_nm": 0.06, "colour_CIELAB": {"L*": 77, "a*": 4, "b*": -1, "C*": 4}, "sunlight_absorbed_by_an_opaque_piece_percent": 40, "daylight_through_a_10_nm_film_percent": 25, "width_of_hyperbolic_range_eV": 0.2, "absorption_of_a_small_sphere_in_water_um2_per_um3": {"400 to 700 nm": 15, "700 to 1350 nm": 6.0}, "mean_interband_ε2_from_800_to_2500_nm": 19}, "structure": {"cell": {"a": 3.023, "c": 6.006}, "sites": [["Co", "1a", 0, 0, 0], ["Au", "1b", 0, 0, 0.5], ["Al", "2h", 0.5, 0.5, 0.2192]], "relaxed_in": "r²SCAN", "starting_structure": "a calculated one from the Alexandria database"}, "ground_state": {"method": "r²SCAN", "program": "dft", "energy_above_hull_meV_per_atom": 60, "magnetic_order": "antiferromagnetic"}, "notes_on_the_results": {"notes": ["The free electrons' plasma energy is 5.78 eV (6.6 across c and 3.6 along c). The plasmon is given for light polarised across c, where the crystal conducts best. That polarisation's ε₁ first rises through zero at 1.65 eV, but with an ε₂ of 14 that is too damped to count as a plasmon. The lowest zero that is sharp, or has little loss, is the plasmon at 18.61 eV.", "Up to 8 eV, the mean ε₂ of the transitions between bands has a local peak of 25 at 1.6 eV. For light polarised across c, the ε₂ of the transitions between bands is already over 1 at 0.3 eV, the lowest energy that is looked at, so no onset is given. A clear window, in which it stays under 1 just above the plasmon, is looked for only where the plasmon lies under 5 eV.", "At 633 nm, by axis, ε is 1.1 + 18i across c and −5.9 + 25i along c. Depending on the polarisation, it reflects 51% across c and 62% along c, a contrast of 11 points.", "The absorption of a small sphere of it in water has no strong, clear peak between 0.5 and 5 eV, but rises to 61 μm² per μm³ by 5 eV. The sphere's plasmon needs ε₁ near −3.5 and a small ε₂.", "From 0.85 eV to 1.05 eV the crystal is hyperbolic: ε₁ is negative for one polarisation and positive for another, and in both larger in size than ε₂. The loss matters least at 0.92 eV, where ε is −35 + 19i across c and 22 + 19i along c. Its lower end is set by the positive ε₁, and just beyond it ε is 15 + 15i along c. Its upper end is set by the positive ε₁, and just beyond it ε is 26 + 26i along c."]}, "run_times": {"this_property": ["r²SCAN single point with independent-particle optics (8 atoms, 1,944 k-points, 972-point k-mesh for the optics, 88 bands, k·p interpolation between the k-points, spin-polarised): 63 s on 16 vCPUs (AMD EPYC)."]}}